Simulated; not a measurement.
{"formula": "Al2TiBr8", "space_group": "Pnnm", "property": "band gap and magnetic moments under pressure", "method": {"name": "r²SCAN+U+rVV10 (U = 1.4 eV on Ti), from cells of slightly less and more volume with the shape and atoms relaxed, at 0 K", "program": "dft", "known_error": "In our tests of r²SCAN on nine mostly stiff crystals without moments, the gap's dE/d ln V was on average 1.0 eV from the measured one and its dE/dP 7 meV per GPa, though a soft crystal's error per GPa can be many times that, and those tests say nothing of a magnet's slopes."}, "notes": ["Its molecules, chains or layers are only weakly bound to one another, so the modulus, and any slope per GPa, is rough.", "The remaining notes are on the crystal's structure and ground state.", "In our tests on five chlorides and bromides, the gap in r²SCAN with a U was up to 1.5 eV too narrow.", "r²SCAN+U+rVV10 can choose the wrong magnetic order, or give one to a crystal that really has none."], "caution": "Some of these results are doubtful; see the notes after them.", "structure": {"cell": {"a": 6.307, "b": 13.265, "c": 8.046}, "sites": [["Al", "4g", 0.3974, 0.1786, 0], ["Ti", "2a", 0, 0, 0], ["Br", "4g", 0.2323, 0.8247, 0], ["Br", "4g", 0.2803, 0.3398, 0], ["Br", "8h", 0.2376, 0.5874, 0.2747]], "relaxed_in": "r²SCAN+U+rVV10 (U = 1.4 eV on Ti)", "starting_structure": "a measured one from the Crystallography Open Database"}, "values": {"gap_slope_with_pressure_meV_per_GPa": -68.1, "gap_slope_with_log_volume_eV": 0.68, "least_direct_gap_slope_with_log_volume_eV": 0.64, "log_moment_slope_with_log_volume": 0.01, "hydrostatic_bulk_modulus_GPa": 10.0}, "ground_state": {"method": "r²SCAN+U+rVV10", "program": "dft", "energy_above_hull_meV_per_atom": 0, "band_gap_eV": 2.41, "magnetic_order": "antiferromagnetic"}, "notes_on_the_results": {"notes": ["With 2% less and more volume (steps of 0.02 in ln V), and the shape and atoms relaxed, in the same magnetic order, the pressure changes by +0.22 and −0.18 GPa, which is a bulk modulus of 10.0 GPa. Each 1% of volume changes a by 0.12%, b by 0.07% and c by 0.80%.", "The r²SCAN+U+rVV10 gap changes by −14 meV when squeezed and by +14 meV when stretched, so dE/d ln V is 0.68 eV and dE/dP is −68.1 meV per GPa.", "The least direct gap changes by −13 meV when squeezed and by +13 meV when stretched, so its dE/d ln V is 0.64 eV and its dE/dP is −64.1 meV per GPa.", "The integral of the spin density's size, which is 0.19 μB per atom, changes by −0.02% when squeezed and by +0.01% when stretched, so d ln m/d ln V is 0.01.", "A slope of under 1 eV in the volume is within the method's error, so even its sign is unsure.", "The remaining notes are on the crystal's structure and ground state.", "The crystal's relaxation began in space group Pnn2 with 22 atoms in the primitive cell, and ended within 0.03 Å of the higher symmetry of space group Pnnm."]}, "run_times": {"this_property": ["r²SCAN+U+rVV10 relaxation in a fixed cell, 9 runs (44 atoms, 36 k-points, spin-polarised): from 2.6 min (1 step) to 9.4 min (4 steps) on 16 vCPUs, summing to 55 min.", "r²SCAN+U+rVV10 single point with band energies, 3 runs (44 atoms, 36 k-points, bands at 17 k-points, spin-polarised): 2.5 to 4.5 min each on 16 vCPUs, summing to 9.7 min.", "Together these used 17 vCPU-hours."]}}